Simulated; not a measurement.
{"property": "hyperfine couplings of a paramagnetic defect, as ESR and ENDOR would see them", "host": "silicon", "formula": "Si", "defect": "Al on a site of Si next to Au on a site of Si", "symbol": "Al_Si–Au_Si", "charge": 0, "spin_S": "1", "method": "Every coupling is calculated by DFT, and not measured, in the plane-wave PAW program VASP 6.6.1 (a patched build), with the tensors as in Szász, Hornos, Marsman and Gali (Phys. Rev. B 88, 075202). Each is under its method's name: the screened hybrid HSE06; DD-PBE0, an unscreened hybrid with a share of 1/ε∞ = 0.089 of exact exchange (with ε∞ from HSE06 in our DFT code); the meta-GGA r²SCAN; or the GGA PBEsol. With less exact exchange a trapped carrier tends to spread further. The cell has 216 sites, on r²SCAN's lattice from our DFT code, with the Γ point alone, a cutoff of 400 eV and the PAW files Al_GW, Au and Si_GW. The starting structure and the spin came from an earlier search over sites, shapes and spins, in r²SCAN and HSE06 in our DFT code. HSE06 relaxed it at that spin, aiming at forces under 0.05 eV/Å. Each method was then made self-consistent at that one structure and spin, from HSE06's orbitals. To show the one k-point's error, which is probably smaller in the hybrids, PBEsol was also run on a 2×2×2 Monkhorst–Pack mesh. The contact term includes VASP's perturbative term for the core's polarisation at Au, which VASP finds with a GGA's potential in every method. It leaves out the frozen core's polarisation at Al and Si. No quadrupole coupling is given for Au, as the field gradient there depends too much on the PAW file or on spin–orbit coupling. No zero-field splitting is given, since this method can't give one for spins on heavier atoms or on separate anions. The calculation is scalar-relativistic, with no spin–orbit coupling, and so has no g shift and no orbital term. It has no vibrations either. Nuclear spins, moments and abundances are from EasySpin's table, after Stone (IAEA INDC(NDS)-0658 and 0650).", "lab_check": "For transition-metal guests' own nuclei, the method missed its check against 28 measured couplings: HSE06's median error in a coupling's size was 39%, with 8 within 30%. DD-PBE0's was 39%, r²SCAN's 51% and PBEsol's 48%. Even the 16 d³ and d⁵ ions of V to Fe, which have little orbital moment, were all too small in size in HSE06, by 30 to 57%. The 5 d⁷ and d⁸ ions of Co, Ni and Cu, whose orbital term is left out, were all too large, by 15 to 216%. For nuclei other than transition-metal guests' own, the method passed its check against 73 measured couplings of 45 centres: HSE06's median error in a coupling's size was 7%, with 65 within 30%. DD-PBE0's was 7%, r²SCAN's 10% and PBEsol's 19%. HSE06's median error in 16 measured quadrupole couplings' sizes was 8%, and 58 of 71 centres had the point group of their source's model. Signs weren't checked, and many of the measured values were read from abstracts or from others' tables. Another 8 measured centres have no finished calculation.", "known_error": "In tests in HSE06 on a few centres, the largest coupling of the atom with the most spin changed by up to 7% in a cell twice as large (5 centres, in SiC, AlN, Si₃N₄ and HfO₂), by up to 3% with a higher cutoff and finer grids (9 centres), and by under 1% when relaxed further (10). In the first two of those tests, weaker couplings changed by up to 11% and 6%. All of those were at the Γ point. For five more centres in smaller cells of InGaZnO₄, In₂O₃ and ZnO, three of them at a mean-value point, the higher cutoff and finer grids changed none by over 4%. In narrower gaps the spin reaches further, and the errors are larger: for Se⁺ in Si, in PBEsol, 512 sites on a mesh changed the nearest Si's coupling by about 20%, and a weaker one by over a factor of two. Each PAW file was tested on a few small radicals or free ions, against all-electron X2C in PySCF in the same functional, with the coupling's operator by our own code. Each isotope below has VASP's error in a for the worst test with s-like spin, and for the worst with pure p or d spin, whose a comes from polarisation alone, where there was such a test. Those errors are percentages of the all-electron HSE06 value, and a positive one lies on the side away from zero. With p or d spin, much of r²SCAN's and PBEsol's difference from HSE06 in a is this error in the core's treatment, so b and the atoms' spins compare the functionals more fairly. The field gradients weren't tested in that way. Quadrupole couplings of B, Zn, Ga, Ge and In may be somewhat off. Searching 61 defects again, with three times the random moves, found a lower state at 7 of their 183 stable charges (4%).", "definitions": "Couplings are for H = S·A·I, with the state's whole spin S, and include the sign of the isotope's magnetic moment. The isotropic part a is the contact term. The axial part b is half of the dipolar principal value of largest size, so an axial tensor has a + 2b along its axis and a − b across it. At g = 2, 28.0 MHz splits a line by 1 mT. Vzz is the electric field gradient's principal value of largest size, and η is |Vxx − Vyy|/|Vzz|. In the methods other than HSE06, b and Vzz are from the principal values whose axes lie nearest to HSE06's. An atom's spin is the net spin, in electrons, of all the space that is nearer to it than to any other atom, so a vacancy's is shared among its neighbours. The parts by angular momentum are those within its PAW sphere, which misses much of a diffuse orbital and can take in some of a neighbour's. Places are in Å from the defect's middle. They and the axes are in the Cartesian frame of the primitive cell below. A small v is a vacancy.", "notes": ["Another state, with S = 0, was relaxed too, and in HSE06 lies 0.02 eV above this one, which is too close to tell which is the ground state.", "In PBEsol on the mesh a level is partly filled, or a filled one lies above an empty one, so there the state isn't a gapped ground state at this spin.", "Spin lies in the d shell of Au. Except in high-spin d⁵ and octahedral d³, the missing orbital term can change its couplings by up to a factor of three, or even their sign.", "The quadrupole coupling of Al may be somewhat too small, through its PAW file."], "structure_in_HSE06": {"in_words": "One Au lies on a 4-fold site of Si, with 3 Si at 2.42 Å and 1 Al at 2.56 Å. One Al lies on a 4-fold site of Si, with 3 Si at 2.43 Å and 1 Au at 2.56 Å. Those two atoms are 2.56 Å apart.", "atoms_as_element_x_y_z_spin": ["Au 0.74 -0.74 0.74 0.31", "Al -0.74 0.74 -0.74 0.02", "Si 2.00 0.88 2.02 0.25", "Si 2.00 -2.02 -0.88 0.25", "Si -0.88 -2.01 2.01 0.25", "Si 0.68 2.13 -2.13 0.03", "Si -2.13 2.12 0.69 0.03", "Si -2.13 -0.70 -2.13 0.03"]}, "spin_on_all_atoms_by_element": {"HSE06": {"Al": 0.02, "Au": 0.31, "Si": 1.67}, "DD-PBE0": {"Al": 0.03, "Au": 0.29, "Si": 1.68}, "r²SCAN": {"Al": 0.03, "Au": 0.29, "Si": 1.69}, "PBEsol": {"Al": 0.04, "Au": 0.25, "Si": 1.71}, "PBEsol on the mesh": {"Al": 0.04, "Au": 0.27, "Si": 1.69}}, "isotopes": {"¹⁹⁷Au": {"I": "3/2", "γ/2π_MHz/T": 0.741, "Q_barn": 0.547, "natural_abundance_percent": 100.0, "tests_on_radicals": {"with pure d spin": {"all_electron_a_in_HSE06_MHz": -179, "VASP's_error_percent": {"HSE06": -9, "PBEsol": 14}}, "with s-like spin": {"all_electron_a_in_HSE06_MHz": 2786, "VASP's_error_percent": {"HSE06": 5, "r²SCAN": 8, "PBEsol": 12}}, "VASP's_error_in_b_in_HSE06_percent": 25}}, "²⁷Al": {"I": "5/2", "γ/2π_MHz/T": 11.103, "Q_barn": 0.1466, "natural_abundance_percent": 100.0, "tests_on_radicals": {"with s-like spin": {"all_electron_a_in_HSE06_MHz": 640, "VASP's_error_percent": {"HSE06": -1, "r²SCAN": -5, "PBEsol": 0}}, "with pure p spin": {"all_electron_a_in_HSE06_MHz": -118, "VASP's_error_percent": {"HSE06": 4, "r²SCAN": 11, "PBEsol": -4}}, "VASP's_error_in_b_in_HSE06_percent": 0}}, "²⁹Si": {"I": "1/2", "γ/2π_MHz/T": -8.465, "natural_abundance_percent": 4.6832, "tests_on_radicals": {"with s-like spin": {"all_electron_a_in_HSE06_MHz": -416, "VASP's_error_percent": {"HSE06": 1, "r²SCAN": -5, "PBEsol": 2}}, "with pure p spin": {"all_electron_a_in_HSE06_MHz": -145, "VASP's_error_percent": {"HSE06": 3, "r²SCAN": -15, "PBEsol": 8}}, "VASP's_error_in_b_in_HSE06_percent": -1}}}, "about_the_shells": "No symmetry was imposed on the runs. The approximate point group has those of the crystal's operations that keep the nearby atoms within 0.07 Å (0.2 Å in a flexible network, if its bonds match), and the main spins and their couplings within 15%, in HSE06 or on a mesh if one was run. Spins and tensors are averaged over it, since the supercell and its k-point often have less symmetry than the defect. Where they split like nuclei by more than that, the group found is too low. A shell is the nuclei of one element that lie about as far from the defect's middle and whose principal values match within about 5% of the largest, by symmetry or by chance. Its values are their mean, and its place, neighbours and axis are those of one of them. Only the defect's own atoms, those with the most spin and the most strongly coupled are given, and none that lies nearly as close to the defect's image in the next cell. The values are for one frozen structure, whose spin can be gathered on fewer atoms than ESR finds. A real centre that hops or tunnels between like distortions shows their average, and one on another of the host's sites may differ.", "approximate_point_group": "C3v", "shells": [{"nucleus": "¹⁹⁷Au", "count": 1, "role": "the defect's own and the one with the most spin in HSE06", "place_Å": "0.74 -0.74 0.74", "neighbours": "3 Si at 2.42 Å and 1 Al at 2.56 Å", "spin_on_each_atom": {"HSE06": 0.312, "DD-PBE0": 0.286, "r²SCAN": 0.287, "PBEsol": 0.254, "PBEsol on the mesh": 0.27}, "spin_in_its_sphere_in_HSE06": {"s": -0.009, "p": 0.163, "d": 0.054}, "isotropic_a_MHz": {"HSE06": -46.4, "DD-PBE0": -32.3, "r²SCAN": -44.5, "PBEsol": -16.0, "PBEsol on the mesh": -17.9}, "core's_part_of_a_in_HSE06_MHz": -2.56, "axial_b_MHz": {"HSE06": -10.4, "DD-PBE0": -9.22, "r²SCAN": -9.38, "PBEsol": -7.85, "PBEsol on the mesh": -8.29}, "principal_values_in_HSE06_MHz": [-67.2, -36.0, -36.0], "axis_of_b_in_HSE06": "0.58 -0.58 0.58"}, {"nucleus": "²⁷Al", "count": 1, "role": "the defect's own", "place_Å": "-0.74 0.74 -0.74", "from_the_nearest_atom_with_the_most_spin_Å": 2.56, "neighbours": "3 Si at 2.43 Å and 1 Au at 2.56 Å", "spin_on_each_atom": {"HSE06": 0.024, "DD-PBE0": 0.03, "r²SCAN": 0.025, "PBEsol": 0.037, "PBEsol on the mesh": 0.037}, "spin_in_its_sphere_in_HSE06": {"s": -0.002, "p": 0.002, "d": 0.006}, "isotropic_a_MHz": {"HSE06": -11.3, "DD-PBE0": -8.9, "r²SCAN": -9.81, "PBEsol": -4.91, "PBEsol on the mesh": -4.86}, "axial_b_MHz": {"HSE06": -0.37, "DD-PBE0": -0.42, "r²SCAN": -0.3, "PBEsol": -0.54, "PBEsol on the mesh": -0.41}, "principal_values_in_HSE06_MHz": [-12.1, -10.9, -10.9], "axis_of_b_in_HSE06": "0.58 -0.58 0.58", "quadrupole_coupling_eQVzz/h_MHz": {"HSE06": 18.2, "DD-PBE0": 16.7, "r²SCAN": 16.3, "PBEsol": 15.1, "PBEsol on the mesh": 15.5}, "η_in_HSE06": 0.0}, {"nucleus": "²⁹Si", "count": 3, "place_Å": "-0.88 -2.01 2.01", "from_the_nearest_atom_with_the_most_spin_Å": 2.42, "neighbours": "3 Si at 2.34 to 2.36 Å and 1 Au at 2.42 Å", "spin_on_each_atom": {"HSE06": 0.246, "DD-PBE0": 0.22, "r²SCAN": 0.225, "PBEsol": 0.188, "PBEsol on the mesh": 0.197}, "spin_in_its_sphere_in_HSE06": {"s": 0.009, "p": 0.093, "d": 0.004}, "isotropic_a_MHz": {"HSE06": -34.9, "DD-PBE0": -29.2, "r²SCAN": -36.2, "PBEsol": -26.3, "PBEsol on the mesh": -31.2}, "axial_b_MHz": {"HSE06": -15.0, "DD-PBE0": -13.1, "r²SCAN": -13.5, "PBEsol": -10.9, "PBEsol on the mesh": -11.3}, "principal_values_in_HSE06_MHz": [-64.8, -20.2, -19.6], "axis_of_b_in_HSE06": "0.62 0.56 -0.56"}, {"nucleus": "²⁹Si", "count": 3, "place_Å": "0.68 2.13 -2.13", "from_the_nearest_atom_with_the_most_spin_Å": 4.05, "neighbours": "3 Si at 2.34 to 2.37 Å and 1 Al at 2.43 Å", "spin_on_each_atom": {"HSE06": 0.033, "DD-PBE0": 0.035, "r²SCAN": 0.036, "PBEsol": 0.037, "PBEsol on the mesh": 0.037}, "spin_in_its_sphere_in_HSE06": {"s": 0.002, "p": 0.015}, "isotropic_a_MHz": {"HSE06": -8.19, "DD-PBE0": -7.61, "r²SCAN": -10.0, "PBEsol": -7.57, "PBEsol on the mesh": -9.2}, "axial_b_MHz": {"HSE06": -2.43, "DD-PBE0": -2.53, "r²SCAN": -2.57, "PBEsol": -2.56, "PBEsol on the mesh": -2.51}, "principal_values_in_HSE06_MHz": [-13.0, -5.83, -5.68], "axis_of_b_in_HSE06": "0.62 0.55 -0.55"}, {"nucleus": "²⁹Si", "count": 6, "place_Å": "-3.51 -4.71 1.97", "from_the_nearest_atom_with_the_most_spin_Å": 5.94, "neighbours": "4 Si at 2.35 to 2.36 Å", "spin_on_each_atom": {"HSE06": 0.031, "DD-PBE0": 0.031, "r²SCAN": 0.032, "PBEsol": 0.03, "PBEsol on the mesh": 0.031}, "spin_in_its_sphere_in_HSE06": {"s": 0.002, "p": 0.013, "d": 0.001}, "isotropic_a_MHz": {"HSE06": -8.3, "DD-PBE0": -7.74, "r²SCAN": -9.97, "PBEsol": -7.97, "PBEsol on the mesh": -10.4}, "axial_b_MHz": {"HSE06": -2.23, "DD-PBE0": -2.16, "r²SCAN": -2.21, "PBEsol": -2.03, "PBEsol on the mesh": -1.95}, "principal_values_in_HSE06_MHz": [-12.7, -6.18, -5.96], "axis_of_b_in_HSE06": "0.62 0.62 -0.48"}, {"nucleus": "²⁹Si", "count": 3, "place_Å": "4.68 -4.69 -0.77", "from_the_nearest_atom_with_the_most_spin_Å": 5.78, "neighbours": "4 Si at 2.36 to 2.37 Å", "spin_on_each_atom": {"HSE06": 0.02, "DD-PBE0": 0.02, "r²SCAN": 0.021, "PBEsol": 0.019, "PBEsol on the mesh": 0.02}, "spin_in_its_sphere_in_HSE06": {"s": 0.001, "p": 0.009, "d": 0.001}, "isotropic_a_MHz": {"HSE06": -5.48, "DD-PBE0": -4.93, "r²SCAN": -6.33, "PBEsol": -4.76, "PBEsol on the mesh": -6.67}, "axial_b_MHz": {"HSE06": -1.51, "DD-PBE0": -1.46, "r²SCAN": -1.49, "PBEsol": -1.37, "PBEsol on the mesh": -1.31}, "principal_values_in_HSE06_MHz": [-8.49, -4.05, -3.89], "axis_of_b_in_HSE06": "0.59 -0.59 -0.56"}, {"nucleus": "²⁹Si", "count": 6, "place_Å": "-2.16 -3.36 0.59", "from_the_nearest_atom_with_the_most_spin_Å": 3.91, "neighbours": "4 Si at 2.34 to 2.36 Å", "spin_on_each_atom": {"HSE06": 0.035, "DD-PBE0": 0.036, "r²SCAN": 0.033, "PBEsol": 0.035, "PBEsol on the mesh": 0.037}, "spin_in_its_sphere_in_HSE06": {"s": 0.001, "p": 0.011, "d": 0.003}, "isotropic_a_MHz": {"HSE06": -3.04, "DD-PBE0": -2.97, "r²SCAN": -5.43, "PBEsol": -3.53, "PBEsol on the mesh": -5.33}, "axial_b_MHz": {"HSE06": -1.97, "DD-PBE0": -1.88, "r²SCAN": -1.86, "PBEsol": -1.72, "PBEsol on the mesh": -1.7}, "principal_values_in_HSE06_MHz": [-6.99, -1.17, -0.97], "axis_of_b_in_HSE06": "0.66 0.64 0.38"}, {"nucleus": "²⁹Si", "count": 6, "place_Å": "-4.86 -6.06 0.60", "from_the_nearest_atom_with_the_most_spin_Å": 7.73, "neighbours": "4 Si at 2.35 to 2.36 Å", "spin_on_each_atom": {"HSE06": 0.013, "DD-PBE0": 0.013, "r²SCAN": 0.014, "PBEsol": 0.014, "PBEsol on the mesh": 0.014}, "spin_in_its_sphere_in_HSE06": {"s": 0.001, "p": 0.005, "d": 0.001}, "isotropic_a_MHz": {"HSE06": -2.68, "DD-PBE0": -2.54, "r²SCAN": -3.55, "PBEsol": -2.69, "PBEsol on the mesh": -4.63}, "axial_b_MHz": {"HSE06": -0.95, "DD-PBE0": -0.98, "r²SCAN": -1.0, "PBEsol": -1.0, "PBEsol on the mesh": -0.78}, "principal_values_in_HSE06_MHz": [-4.59, -1.79, -1.67], "axis_of_b_in_HSE06": "0.68 0.67 0.30"}], "agreement_between_methods": {"about": "Each is against HSE06. The overlap is 1 − Σ|s − s′|/Σ(|s| + |s′|) over all atoms, and is 1 where their spins are the same. The counts and the mean are over the shells above that have a principal value of 5 MHz or more in HSE06, and the mean is of the changes' sizes, in the principal value whose axis lies nearest to that of HSE06's largest.", "DD-PBE0": {"overlap_of_the_atoms'_spins": 0.95, "shells_with_the_same_sign_of_a": "7 of 7", "same_strongest_shell": false, "mean_change_in_the_largest_principal_value_percent": 11}, "r²SCAN": {"overlap_of_the_atoms'_spins": 0.95, "shells_with_the_same_sign_of_a": "7 of 7", "same_strongest_shell": false, "mean_change_in_the_largest_principal_value_percent": 13}, "PBEsol": {"overlap_of_the_atoms'_spins": 0.88, "shells_with_the_same_sign_of_a": "7 of 7", "same_strongest_shell": false, "mean_change_in_the_largest_principal_value_percent": 21}}, "host_crystal": {"space_group": "Fd-3m", "primitive_cell_Å": ["0.0000 2.7221 -2.7221", "-2.7221 -2.7221 0.0000", "0.0000 2.7221 2.7221"], "supercell_matrix": [[-3, -6, -3], [-3, 0, 3], [-3, 0, -3]], "nearest_image_Å": 16.3}, "run_times": ["a rough start in PBEsol or PBEsol+U, an HSE06 relaxation, and the couplings in HSE06 and then in the three other methods, and in PBEsol on a mesh, in VASP (216 atoms): 9,975 s on 32 vCPUs (AMD EPYC).", "a rough start in PBEsol or PBEsol+U and an HSE06 relaxation of the other state, in VASP (216 atoms): 2,781 s on 32 vCPUs (AMD EPYC)."]}